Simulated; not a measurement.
{"reaction": "Zr(MeCp)Et3 → Zr(MeCp)HEt2 + C2H4", "what": "β-Hydride elimination from Et in triethyl(methylcyclopentadienyl)zirconium, in the gas", "ligands": {"MeCp": "methylcyclopentadienyl", "Et": "ethyl"}, "about": "Each species is calculated as one uncharged molecule in vacuum, in its lowest form found, whatever its form in a real solid, liquid or vapour. Molecules are chosen to fill series, and some have never been made.", "series": ["β-Hydride elimination from Et in M(MeCp)Et3, in the gas", "β-Hydride elimination from X in Zr(MeCp)X3, in the gas", "β-Hydride elimination from Et in ZrEt3Z, in the gas"], "method": {"program": "The DFT code, in Gaussian basis sets, with all electrons and scalar relativity (X2C).", "structures": "Shapes, conformers and spins were searched with the learned potential OrbMol-v2. The lowest few of each spin were then relaxed in PBE0-D3(BJ), which also gave the harmonic vibrations. That used x2c-TZVPPall on C and H, and the energies' basis on other atoms.", "energies": "Single points on those structures, each with a search for lower electronic states, in x2c-TZVPPall (quadruple zeta from K on) with added diffuse functions, and with no counterpoise correction. Open shells are unrestricted, and so is a singlet where that lowers it. Each species has the spin that is lowest in ωB97M-V, which is the main method. ωB97M(2) is a double hybrid.", "CCSD(T)": "On restricted Hartree–Fock orbitals, in x2c-TZVPPall, plus MP2's change on going to x2c-QZVPPall with added diffuse functions. Hf to Hg instead have cc-pwCVTZ-PP and cc-pwCVQZ-PP, with core potentials. The valence is correlated, with any shells just under it, and the rest is frozen. It isn't extrapolated to a complete basis.", "thermal_terms": "An ideal gas at 1 bar, of rigid rotors with PBE0-D3(BJ)'s unscaled harmonic vibrations. The entropy of modes under about 100 cm⁻¹ is damped by Grimme's formula. Only one conformer counts, so entropies and free energies of floppy molecules are rough. All the methods share these terms, and the spin–orbit shift.", "charges_and_bond_orders": "Intrinsic charges and spin populations come from the DFT code's own form of intrinsic atomic orbitals, and bond orders are Wiberg–Mayer indices in similar orbitals.", "spin_orbit_coupling": "Its shift is that of self-consistent two-component PBE0, in a triple-zeta basis with spin–orbit core potentials on heavy atoms. A light degenerate radical has its first-order lowering instead, and a free F, Cl or Br atom has its hydride's shift plus that lowering (an atom's from the DFT code's built-in PBE atom)."}, "check_against_measurements": "This kind of step is unchecked, as the check had no such case. On 16 measured enthalpies of reductive elimination (of H2, CH4, SiH4 or a halogen, mostly from groups 13 and 14), ωB97M-V is off by a mean of 11 kJ/mol (3.7%), and passes the marks that were set beforehand.", "check_of_the_search": "Of 139 random reactions that were searched again, with 2.5 times the effort and other random starts, 0 of 263 species and 2 of 32 saddles came out over 4 kJ/mol lower. The largest fall in a barrier was 41 kJ/mol (13%). The reaction enthalpies moved by a mean of 0.1 kJ/mol (0.04%). That leaves out 1 whose repeat hadn't ended.", "products_less_reactants": {"enthalpy_at_298_K_kJ_per_mol": {"ωB97M-V": 100.6, "PBE0-D3(BJ)": 111.5, "r²SCAN-D4": 103.9, "ωB97M(2)": 100.2, "CCSD(T)": 98.1}, "agreement": "The 5 values agree on its sign. They span 13 kJ/mol, or 13% of ωB97M-V's.", "its_parts_kJ_per_mol": {"ωB97M-V electronic energy": 116.5, "spin–orbit shift": 0.0, "PBE0-D3(BJ) zero-point energy": -14.7, "heating to 298 K": -1.2}, "PBE0-D3(BJ)_entropy_at_298_K_J_per_mol_K": 141, "ωB97M-V_Gibbs_energy_at_1_bar_kJ_per_mol": {"298 K": 59, "500 K": 28, "700 K": -3}, "D3(BJ)_dispersion's_part_of_PBE0's_value_kJ_per_mol": 16.3}, "barrier": {"path": "One step, in the reactant's spin, in which a hydrogen moves from the ligand's β carbon to the centre, through a four-membered ring. No other mechanism was searched, and one may be faster.", "search": "It's the lowest found in 40 tries with the learned potential OrbMol-v2, refined in ωB97M-V. Only the potential's own saddle, which lies close by, was followed downhill to both sides.", "check_against_measurements": "This reaction counts as unchecked, as the check had too few cases like it. A check on 9 measured activation energies (of β-hydride elimination from alkyls of B, Al and Ga, and of the decay of SiH4, Si2H6 and GeH4) missed its marks, as only 5 gave a saddle in PBE0. With ωB97M-V added for such saddles, 9 of the same cases give one, and ωB97M-V is off by a mean of 10 kJ/mol (6.3%), and most on Si2H6, whose saddle lies under its products. Its changes between like molecules are 83% off, and too few are clear for a verdict.", "notes": ["PBE0-D3(BJ) gave no saddle here that could be followed down to both sides, so for this barrier the structures and vibrations of the saddle and the reactants are ωB97M-V's.", "In enthalpy the saddle lies below the separate products, so parting those takes more than this barrier."], "from_the_separate_reactants_to_the_saddle_without_tunnelling": {"enthalpy_at_298_K_kJ_per_mol": {"ωB97M-V": 94.8, "PBE0-D3(BJ)": 102.3, "r²SCAN-D4": 94.7, "ωB97M(2)": 95.4, "CCSD(T)": 94.6}, "agreement": "The 5 values agree on its sign. They span 8 kJ/mol, or 8% of ωB97M-V's.", "its_parts_kJ_per_mol": {"ωB97M-V electronic energy": 105.5, "spin–orbit shift": 0.0, "ωB97M-V zero-point energy": -6.5, "heating to 298 K": -4.2}, "ωB97M-V_entropy_at_298_K_J_per_mol_K": -28, "ωB97M-V_Gibbs_energy_at_1_bar_kJ_per_mol": {"298 K": 103, "500 K": 107, "700 K": 110}, "D3(BJ)_dispersion's_part_of_PBE0's_value_kJ_per_mol": -2.3}, "saddle_in_ωB97M-V_with_PBE0's_charges_and_orders": {"imaginary_wavenumber_cm⁻¹": 222, "breaking": [{"bond": "C–H", "length_Å": 1.895, "order": 0.22}, {"bond": "Zr–C", "length_Å": 2.577, "order": 0.29}], "forming": [{"bond": "Zr–H", "length_Å": 1.896, "order": 0.59}], "moving_hydrogen's_intrinsic_charge_e": -0.21, "centre's_intrinsic_charge_e": 1.19, "atoms_Å": "Zr 0.000 0.000 0.000; C -2.456 0.477 0.051; C -1.900 1.479 -0.775; C -1.903 2.954 -0.512; C -1.387 0.835 -1.924; C -1.638 -0.554 -1.810; C -2.302 -0.777 -0.586; H -2.908 0.647 1.016; H -2.767 3.424 -0.984; H -1.948 3.161 0.556; H -1.005 3.426 -0.910; H -0.898 1.327 -2.750; H -1.372 -1.308 -2.534; H -2.618 -1.730 -0.197; C -1.103 -1.589 2.562; C -0.127 -1.847 1.403; H -1.111 -2.403 3.292; H -0.854 -0.678 3.114; H -2.132 -1.471 2.213; H 0.864 -2.057 1.822; H -0.420 -2.764 0.883; C 1.972 -0.765 -1.717; C 1.494 -1.833 -1.024; H 1.585 -0.510 -2.694; H 1.212 0.879 -1.163; H 2.915 -0.306 -1.461; H 2.023 -2.227 -0.170; H 0.688 -2.438 -1.418; C 1.807 0.888 1.717; C 0.455 1.560 1.517; H 1.991 0.021 1.019; H 1.929 0.435 2.700; H 2.649 1.546 1.514; H -0.167 1.537 2.411; H 0.546 2.584 1.164"}}, "rates": {"method": "Transition-state theory for this one path, with no tunnelling or recrossing. It's capped where the step or its reverse would outrun the collisions of hard spheres 5 Å across. It's the forward rate alone, in the high-pressure limit, so a small molecule at a reactor's pressure can be far slower, and a surface far faster. The rates aren't checked against measurements, and an error of 10 kJ/mol changes one 8-fold at 300 °C. The methods share their entropies, whose error can be tenfold too, and isn't in the spread.", "200 °C": {"log10_of_the_rate_per_s": {"ωB97M-V": 1.3, "PBE0-D3(BJ)": 0.4, "r²SCAN-D4": 1.3, "ωB97M(2)": 1.2, "CCSD(T)": 1.3}, "spread_across_methods_in_powers_of_ten": 0.9, "in_ωB97M-V": {"set_by": "the saddle", "ΔH_kJ_per_mol": 94, "log10_of_the_prefactor_of_exp(−ΔH/RT)_per_s": 11.6}}, "300 °C": {"log10_of_the_rate_per_s": {"ωB97M-V": 3.3, "PBE0-D3(BJ)": 2.6, "r²SCAN-D4": 3.3, "ωB97M(2)": 3.2, "CCSD(T)": 3.3}, "spread_across_methods_in_powers_of_ten": 0.7, "in_ωB97M-V": {"set_by": "the saddle", "ΔH_kJ_per_mol": 93, "log10_of_the_prefactor_of_exp(−ΔH/RT)_per_s": 11.8}}, "400 °C": {"log10_of_the_rate_per_s": {"ωB97M-V": 4.7, "PBE0-D3(BJ)": 4.1, "r²SCAN-D4": 4.7, "ωB97M(2)": 4.6, "CCSD(T)": 4.7}, "spread_across_methods_in_powers_of_ten": 0.6, "in_ωB97M-V": {"set_by": "the saddle", "ΔH_kJ_per_mol": 93, "log10_of_the_prefactor_of_exp(−ΔH/RT)_per_s": 11.9}}}, "species": [{"species": "Zr(MeCp)Et3", "name": "triethyl(methylcyclopentadienyl)zirconium", "formula": "C12H22Zr", "spin": "singlet", "starts_relaxed": {"by the learned potential": 32, "by DFT, until clearly higher": 2}, "in_PBE0-D3(BJ)": {"bonds_to_the_centre": [{"ligand": "MeCp", "count": 1, "binds": "by 5 of its 5 possible donor atoms", "distances_Å": {"Zr–C": [2.499, 2.499, 2.504, 2.504, 2.518]}, "sum_of_those_bonds'_orders": 1.24, "ligand's_intrinsic_charge_e": -0.26}, {"ligand": "Et", "count": 2, "distances_Å": {"Zr–C": 2.258}, "bond_order": 0.81, "relaxed_force_constant_N_per_m": 152, "ligand's_intrinsic_charge_e": -0.38}, {"ligand": "Et", "count": 1, "distances_Å": {"Zr–C": 2.222}, "bond_order": 0.82, "relaxed_force_constant_N_per_m": 185, "ligand's_intrinsic_charge_e": -0.3}], "angles_degrees": {"C–Zr–C": [108, 109, 110], "C–Zr–MeCp": [109, 113]}, "centre's_charge_e": {"intrinsic": 1.32, "Bader": 2.11}, "dipole_moment_D": 0.24, "highest_filled_level_eV": -6.37, "orbital_gap_eV": 5.73, "zero_point_energy_kJ_per_mol": 792.8, "entropy_at_298_K_J_per_mol_K": 573, "strongest_harmonic_infrared_bands_[cm⁻¹,km/mol]": [[450, 75], [814, 103], [3013, 121], [3071, 92], [3088, 112]], "atoms_Å": "Zr 0.000 0.000 0.000; C -1.264 0.391 -2.126; C -1.933 -0.665 -1.469; C -2.044 -2.074 -1.945; C -2.484 -0.137 -0.282; C -2.161 1.236 -0.210; C -1.406 1.562 -1.351; H -0.726 0.306 -3.058; H -2.938 -2.206 -2.560; H -1.183 -2.359 -2.551; H -2.116 -2.772 -1.109; H -3.049 -0.696 0.449; H -2.422 1.910 0.592; H -0.988 2.531 -1.579; C -0.968 -0.955 2.871; C -0.463 -1.561 1.564; H -1.052 -1.688 3.681; H -0.310 -0.161 3.241; H -1.957 -0.505 2.747; H 0.507 -2.056 1.735; H -1.142 -2.349 1.224; C 2.384 0.294 -2.073; C 1.517 -0.807 -1.468; H 3.202 -0.093 -2.690; H 1.796 0.961 -2.712; H 2.847 0.925 -1.308; H 2.144 -1.484 -0.864; H 1.089 -1.430 -2.259; C 1.997 0.905 1.559; C 0.871 1.773 1.015; H 1.993 -0.146 1.166; H 1.953 0.773 2.640; H 2.995 1.257 1.293; H 0.281 2.245 1.801; H 1.229 2.547 0.334"}}, {"species": "Zr(MeCp)HEt2", "name": "diethylhydrido(methylcyclopentadienyl)zirconium", "formula": "C10H18Zr", "spin": "singlet", "starts_relaxed": {"by the learned potential": 32, "by DFT, until clearly higher": 4}, "in_PBE0-D3(BJ)": {"bonds_to_the_centre": [{"ligand": "MeCp", "count": 1, "binds": "by 5 of its 5 possible donor atoms", "distances_Å": {"Zr–C": [2.484, 2.488, 2.496, 2.503, 2.505]}, "sum_of_those_bonds'_orders": 1.25, "ligand's_intrinsic_charge_e": -0.24}, {"ligand": "H", "count": 1, "distances_Å": {"Zr–H": 1.881}, "bond_order": 0.78, "relaxed_force_constant_N_per_m": 140, "ligand's_intrinsic_charge_e": -0.32}, {"ligand": "Et", "count": 1, "distances_Å": {"Zr–C": 2.235}, "bond_order": 0.8, "relaxed_force_constant_N_per_m": 176, "ligand's_intrinsic_charge_e": -0.29}, {"ligand": "Et", "count": 1, "distances_Å": {"Zr–C": 2.219}, "bond_order": 0.81, "relaxed_force_constant_N_per_m": 185, "ligand's_intrinsic_charge_e": -0.26}], "angles_degrees": {"C–Zr–C": [105], "C–Zr–H": [107, 118], "C–Zr–MeCp": [111, 113], "H–Zr–MeCp": [103]}, "centre's_charge_e": {"intrinsic": 1.11, "Bader": 2.03}, "dipole_moment_D": 0.76, "highest_filled_level_eV": -6.44, "orbital_gap_eV": 5.69, "zero_point_energy_kJ_per_mol": 643.9, "entropy_at_298_K_J_per_mol_K": 494, "strongest_harmonic_infrared_bands_[cm⁻¹,km/mol]": [[590, 91], [712, 55], [815, 113], [1562, 249], [2678, 50]], "atoms_Å": "Zr 0.000 0.000 0.000; C 0.740 -1.681 -1.679; C 0.385 -0.528 -2.416; C -0.746 -0.403 -3.379; C 1.309 0.488 -2.079; C 2.221 -0.034 -1.139; C 1.869 -1.375 -0.887; H 0.225 -2.629 -1.716; H -1.207 0.584 -3.319; H -0.398 -0.546 -4.405; H -1.515 -1.152 -3.185; H 1.300 1.494 -2.468; H 3.031 0.506 -0.672; H 2.368 -2.044 -0.203; H -0.644 1.667 -0.586; C 0.930 1.402 1.992; C 1.071 -0.100 1.959; H 0.394 1.794 2.858; H 0.328 1.834 1.120; H 1.883 1.923 1.906; H 2.095 -0.452 2.032; H 0.456 -0.603 2.710; C -2.289 -0.313 1.240; C -1.772 -1.316 0.231; H -1.694 0.650 1.274; H -2.263 -0.677 2.267; H -3.287 0.066 1.021; H -1.585 -2.302 0.653; H -2.407 -1.407 -0.649"}}, {"species": "C2H4", "name": "ethylene", "formula": "C2H4", "smiles": "C=C", "spin": "singlet"}], "run_times": ["search over shapes, conformers and spins, with the learned potential OrbMol-v2, 3 runs (6 to 35 atoms): 14 to 297 s each on 4 vCPUs (AMD EPYC).", "PBE0-D3(BJ) relaxations and vibrations, in the DFT code, 2 runs (29 to 35 atoms): 611 to 744 s each on 16 vCPUs (AMD EPYC).", "single points in four functionals, with PBE0's charges and bond orders, in the DFT code, 4 runs (29 to 35 atoms): 161 to 279 s each on 16 vCPUs (AMD EPYC).", "PBE0-D3(BJ) relaxations and vibrations, in the DFT code (6 atoms): 10 s on 4 vCPUs (AMD EPYC).", "single points in four functionals, with PBE0's charges and bond orders, in the DFT code (6 atoms): 17 s on 4 vCPUs (AMD EPYC).", "PBE0 single points without and with spin–orbit coupling, in the DFT code, 3 runs (35 atoms): 34 to 65 s each on 16 vCPUs (AMD EPYC).", "CCSD(T) in a triple-zeta basis, and MP2 in a quadruple-zeta one, in the DFT code, 4 runs (29 to 35 atoms): 55 to 114 s each on one H200.", "PBE0 single points without and with spin–orbit coupling, in the DFT code (29 atoms): 36 s on 8 vCPUs (AMD EPYC).", "PBE0 single points without and with spin–orbit coupling, in the DFT code (6 atoms): 3 s on 4 vCPUs (AMD EPYC).", "CCSD(T) in a triple-zeta basis, and MP2 in a quadruple-zeta one, in the DFT code (6 atoms): 5 s on 4 vCPUs (AMD EPYC).", "search for the saddle point, with the learned potential OrbMol-v2 (35 atoms): 2,119 s on 4 vCPUs (AMD EPYC).", "PBE0-D3(BJ) saddle search and vibrations, in the DFT code (35 atoms): 450 s on 16 vCPUs (AMD EPYC).", "ωB97M-V saddle search, relaxations and vibrations, in the DFT code (35 atoms): 933 s on 32 vCPUs (Intel Xeon)."]}